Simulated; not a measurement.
{"material": "amorphous SiO₂/largely crystalline HfO₂ with an oxide layer of 75% B and 25% Ba", "family": "dipole layers between amorphous silica and largely crystalline hafnia", "design": {"dopant": "B", "codopant": "Ba", "share": 25}, "added_cations_1e14_per_cm2": {"B": 5.44, "Ba": 1.81}, "method": "Learned potentials made this structure. NEP89 quenched the two films, and PET-MAD relaxed them, and then, with every mass set to 25 u, melted the middle of the stack at 5000 K, held it at 3200 K for 4.5 ps, cooled it to 1400 K in 9 ps and then to 100 K, and relaxed it. r²SCAN at 500 eV (PAW, Γ point, dipole correction) then relaxed it for up to 12 steps, towards 0.12 eV/Å. Atoms tagged 0 stayed where the potentials put them, and those tagged 2 moved as one body. The undoped stacks' and crystalline oxides' values were calculated beforehand in the DFT code, with the same PAW files. A threshold shift is the vacuum step of a blank, which is the same stack with a layer of HfO₂, less this stack's.", "check_against_measurements": "This method missed its check: for six elements, differences between mean shifts were 0.32 V off, where 0.25 was allowed and predicting no change gives 0.44. That supports a large change's direction, and not its size. The other quantities are unchecked. No measured shift was compared for B. No measured shift was compared for Ba.", "limits": "There is no silicon channel, gate metal or fixed charge, and the layer was put at the interface by hand. The potentials have no explicit long-range electrostatics. PET-MAD's energies favour large dipoles more than r²SCAN's do, so it probably exaggerates differences between layers. The slab's free faces can set its gap. The melt's height is fixed by an assumed volume for each oxide, which the added thickness mostly repeats.", "note": "This is one small glass. Its step scatters from glass to glass by 0.6 to 1.2 V, depending on the layer, so only the mean of many is a prediction. A state's shares are as the DFT code divides it among the atoms, and another division would give other shares.", "zero_of_the_shifts": "The blank only adds HfO₂ to HfO₂, which should shift nothing, yet its vacuum step lies 0.26 ± 0.05 V from that of the stack with no layer, for an unknown cause. So the zero of these shifts is unsure by about that much, and those from the blank were mostly more negative than the measured ones.", "threshold_shift_of_all_cells_V": {"mean": -0.662, "standard_error": 0.083, "cells": 128, "mean_from_the_stack_with_no_layer": -0.397}, "r2SCAN": {"vacuum_step_hafnia_less_silica_eV": -0.025, "slab_gap_eV": 3.833, "highest_filled_state_shares": {"Si": 0.0, "O": 0.94, "Hf": 0.06, "B": 0.0, "Ba": 0.0}, "lowest_empty_state_shares": {"Si": 0.13, "O": 0.67, "Hf": 0.07, "B": 0.02, "Ba": 0.11}, "threshold_shift_V": -1.828, "largest_force_left_eV_per_angstrom": 0.117, "dopants": {"B": {"effective_coordination_number": 2.96, "oxygen_bond_angstrom": 1.373, "share_of_its_oxygens_on_Si": 0.38, "share_of_its_oxygens_on_Hf": 0.56}, "Ba": {"effective_coordination_number": 5.42, "oxygen_bond_angstrom": 2.666, "share_of_its_oxygens_on_Si": 0.25, "share_of_its_oxygens_on_Hf": 0.75}}, "Si_O_Si_bridges": 44, "oxygens_on_one_Si": 9, "O_O_bonds": 0}, "structure_from_the_learned_potentials": {"cell_angstrom": [10.5, 10.5, 29.0], "elements": "Si Si Si O O O O O Si O O O O O O O O O Si O Si O O O Si O O O O O Si O Si O O Si Si O Si Si Si O O O Si O O O Si O O Si O Si Si O O O O O O O O Si O O O Si Si O Si Si Hf O O Hf Hf O Hf O O O O O O Hf O Hf O Hf Hf O O Hf Hf O O O O Hf O O Hf O O O O Hf Hf Hf O Hf O O O O O Hf O O O O O Hf O Hf Hf O Hf O O O Hf O Hf O O O O O Hf O O O O O O B O O O B O B B B Ba Ba O O B O O", "tags": "1010001100100101101101001010101101011000111101100110110100011001010110001221222122211212222212121222111211211122111121211121212211112222212111211111111111111111111", "positions_angstrom": [[5.147, 9.536, 10.811], [5.356, 6.507, 5.976], [5.496, 1.628, 9.297], [4.18, 5.397, 5.815], [1.628, 4.806, 5.743], [1.114, 8.47, 7.91], [4.705, 2.487, 10.386], [4.331, 5.062, 10.21], [8.049, 5.33, 6.188], [6.78, 2.412, 8.64], [9.767, 0.683, 12.9], [6.089, 2.103, 6.124], [2.906, 4.525, 8.039], [0.82, 2.54, 13.752], [0.042, 10.028, 6.111], [8.822, 3.089, 11.731], [4.92, 7.59, 14.61], [6.75, 5.894, 5.382], [3.087, 5.566, 9.263], [5.772, 9.572, 12.312], [1.043, 8.726, 6.318], [5.398, 8.154, 9.945], [2.514, 9.02, 5.758], [9.442, 9.755, 8.444], [0.38, 1.707, 9.611], [4.476, 9.098, 7.662], [3.507, 9.69, 10.858], [7.927, 3.803, 6.696], [1.745, 0.078, 12.572], [8.487, 1.21, 6.893], [9.757, 4.093, 10.865], [1.766, 1.095, 10.174], [0.017, 8.71, 9.068], [0.145, 4.916, 11.968], [3.513, 2.834, 6.102], [0.749, 0.949, 13.514], [8.817, 1.457, 11.778], [0.571, 7.324, 5.657], [4.574, 1.642, 6.475], [4.758, 7.742, 8.496], [0.028, 3.271, 15.037], [9.575, 1.06, 10.378], [5.851, 0.203, 9.942], [0.887, 4.542, 15.429], [0.358, 5.767, 6.096], [0.321, 3.274, 9.948], [0.834, 9.177, 10.441], [5.62, 6.753, 7.558], [9.351, 6.058, 8.622], [2.334, 6.029, 12.9], [8.948, 5.016, 9.81], [4.083, 9.208, 6.081], [1.83, 5.737, 10.272], [1.759, 5.064, 11.751], [9.804, 0.37, 7.315], [9.674, 7.404, 9.472], [4.896, 7.964, 5.357], [0.142, 5.61, 7.717], [4.504, 1.344, 8.08], [7.39, 0.876, 12.102], [8.229, 7.724, 18.418], [0.369, 1.413, 8.02], [4.37, 0.25, 5.657], [4.246, 3.771, 11.214], [9.456, 5.36, 5.361], [8.974, 3.702, 14.834], [3.315, 7.041, 8.662], [2.003, 10.222, 10.984], [6.284, 0.388, 13.348], [8.207, 6.273, 7.508], [3.06, 4.377, 6.416], [7.349, 2.369, 7.104], [7.778, 2.44, 19.116], [9.897, 5.228, 23.587], [6.4, 8.035, 23.642], [8.486, 9.602, 19.553], [1.15, 9.186, 23.212], [9.899, 10.478, 23.588], [8.148, 3.935, 23.216], [0.972, 5.575, 18.174], [1.149, 7.716, 21.821], [1.147, 5.191, 21.629], [2.898, 5.228, 23.583], [6.137, 8.628, 16.985], [4.854, 0.502, 17.52], [2.899, 1.352, 22.113], [5.16, 1.586, 13.188], [8.151, 9.185, 23.216], [6.396, 2.785, 23.643], [6.398, 1.349, 22.118], [1.148, 3.936, 23.211], [8.146, 2.464, 21.83], [5.723, 8.91, 19.303], [2.9, 6.602, 22.113], [8.234, 5.641, 19.403], [4.657, 10.441, 21.63], [2.681, 9.394, 19.152], [2.9, 8.038, 23.638], [4.654, 5.192, 21.631], [4.649, 3.936, 23.213], [9.487, 7.17, 15.639], [2.862, 6.575, 20.028], [1.122, 0.542, 19.334], [8.149, 7.715, 21.827], [6.381, 1.187, 19.986], [8.001, 0.025, 17.892], [8.148, 5.188, 21.633], [4.804, 5.337, 19.505], [1.287, 7.635, 19.285], [7.323, 3.933, 15.863], [4.651, 7.716, 21.825], [9.896, 1.35, 22.116], [2.945, 1.24, 20.058], [5.394, 9.87, 14.722], [1.264, 7.936, 17.35], [6.5, 6.424, 20.121], [8.148, 10.439, 21.633], [0.682, 6.333, 16.336], [6.398, 5.226, 23.59], [9.506, 1.045, 19.902], [3.297, 4.078, 19.278], [5.007, 6.877, 18.096], [1.147, 10.441, 21.629], [6.581, 0.331, 16.525], [9.902, 8.037, 23.639], [4.484, 0.041, 19.472], [4.652, 9.186, 23.214], [1.146, 2.465, 21.822], [7.679, 7.211, 16.548], [8.029, 5.342, 17.264], [6.48, 4.048, 19.233], [10.0, 6.548, 20.051], [6.4, 6.599, 22.117], [4.649, 2.466, 21.824], [9.898, 6.6, 22.115], [6.399, 10.476, 23.592], [2.9, 10.478, 23.582], [0.999, 2.479, 18.883], [2.897, 2.788, 23.637], [1.092, 0.279, 17.293], [1.368, 4.21, 19.556], [7.23, 2.361, 17.106], [9.899, 2.787, 23.64], [10.414, 9.208, 19.503], [2.09, 6.991, 15.01], [7.223, 8.262, 14.673], [3.949, 5.52, 14.628], [2.79, 6.165, 14.188], [10.499, 2.08, 16.161], [0.86, 0.188, 14.964], [2.676, 3.716, 11.696], [5.884, 8.573, 14.653], [7.329, 0.673, 14.629], [5.613, 8.098, 18.214], [5.07, 6.247, 14.931], [5.428, 2.909, 13.462], [3.102, 9.252, 16.265], [9.416, 8.484, 13.452], [5.968, 3.258, 14.641], [5.17, 3.895, 12.528], [0.624, 0.878, 16.21], [9.166, 3.85, 19.398], [6.227, 5.81, 15.528]]}, "structure_after_r2SCAN": {"cell_angstrom": [10.5, 10.5, 29.0], "elements": "Si Si Si O O O O O Si O O O O O O O O O Si O Si O O O Si O O O O O Si O Si O O Si Si O Si Si Si O O O Si O O O Si O O Si O Si Si O O O O O O O O Si O O O Si Si O Si Si Hf O O Hf Hf O Hf O O O O O O Hf O Hf O Hf Hf O O Hf Hf O O O O Hf O O Hf O O O O Hf Hf Hf O Hf O O O O O Hf O O O O O Hf O Hf Hf O Hf O O O Hf O Hf O O O O O Hf O O O O O O B O O O B O B B B Ba Ba O O B O O", "tags": "1010001100100101101101001010101101011000111101100110110100011001010110001221222122211212222212121222111211211122111121211121212211112222212111211111111111111111111", "positions_angstrom": [[5.154, 9.521, 10.761], [5.356, 6.507, 5.976], [5.501, 1.623, 9.294], [4.18, 5.397, 5.815], [1.628, 4.806, 5.743], [1.114, 8.47, 7.91], [4.696, 2.471, 10.372], [4.321, 5.053, 10.215], [8.049, 5.33, 6.188], [6.78, 2.412, 8.64], [9.74, 0.655, 12.762], [6.089, 2.103, 6.124], [2.906, 4.525, 8.039], [0.76, 2.52, 13.617], [0.042, 10.028, 6.111], [8.788, 3.09, 11.681], [4.847, 7.554, 14.556], [6.75, 5.894, 5.382], [3.086, 5.563, 9.265], [5.811, 9.513, 12.231], [1.043, 8.726, 6.318], [5.412, 8.133, 9.924], [2.514, 9.02, 5.758], [9.442, 9.755, 8.444], [0.368, 1.721, 9.599], [4.476, 9.098, 7.662], [3.516, 9.698, 10.795], [7.927, 3.803, 6.696], [1.754, 0.071, 12.529], [8.487, 1.21, 6.893], [9.745, 4.09, 10.848], [1.75, 1.102, 10.157], [0.017, 8.71, 9.068], [0.137, 4.899, 11.945], [3.513, 2.834, 6.102], [0.698, 0.928, 13.415], [8.765, 1.458, 11.697], [0.571, 7.324, 5.657], [4.574, 1.642, 6.475], [4.758, 7.742, 8.496], [-0.035, 3.265, 14.891], [9.525, 1.09, 10.29], [5.86, 0.181, 9.886], [0.819, 4.545, 15.244], [0.358, 5.767, 6.096], [0.315, 3.287, 9.924], [0.841, 9.179, 10.42], [5.62, 6.753, 7.558], [9.351, 6.058, 8.622], [2.371, 6.022, 12.816], [8.934, 5.02, 9.799], [4.083, 9.208, 6.081], [1.808, 5.72, 10.237], [1.747, 5.044, 11.718], [9.804, 0.37, 7.315], [9.673, 7.405, 9.462], [4.896, 7.964, 5.357], [0.142, 5.61, 7.717], [4.504, 1.344, 8.08], [7.336, 0.894, 12.01], [8.195, 7.688, 18.278], [0.369, 1.413, 8.02], [4.37, 0.25, 5.657], [4.227, 3.749, 11.208], [9.456, 5.36, 5.361], [8.906, 3.666, 14.672], [3.315, 7.041, 8.662], [2.013, 10.225, 10.952], [6.267, 0.32, 13.278], [8.207, 6.273, 7.508], [3.06, 4.377, 6.416], [7.349, 2.369, 7.104], [7.805, 2.429, 19.0], [9.887, 5.215, 23.408], [6.39, 8.022, 23.464], [8.48, 9.564, 19.412], [1.141, 9.173, 23.033], [9.889, 10.465, 23.41], [8.138, 3.923, 23.037], [0.952, 5.546, 18.0], [1.139, 7.704, 21.642], [1.137, 5.179, 21.45], [2.888, 5.216, 23.404], [6.123, 8.619, 16.829], [4.844, 0.505, 17.35], [2.889, 1.34, 21.934], [5.127, 1.506, 13.116], [8.141, 9.172, 23.037], [6.386, 2.773, 23.465], [6.388, 1.336, 21.939], [1.138, 3.924, 23.032], [8.136, 2.452, 21.651], [5.621, 8.87, 19.12], [2.89, 6.59, 21.934], [8.219, 5.63, 19.255], [4.647, 10.429, 21.452], [2.656, 9.403, 18.942], [2.89, 8.026, 23.46], [4.644, 5.18, 21.452], [4.639, 3.923, 23.034], [9.425, 7.168, 15.49], [2.874, 6.593, 19.845], [1.106, 0.525, 19.182], [8.14, 7.702, 21.648], [6.387, 1.144, 19.807], [8.01, -0.057, 17.73], [8.138, 5.176, 21.454], [4.778, 5.31, 19.333], [1.27, 7.619, 19.122], [7.292, 3.893, 15.764], [4.641, 7.704, 21.646], [9.887, 1.337, 21.937], [2.936, 1.232, 19.882], [5.358, 9.843, 14.596], [1.18, 7.94, 17.193], [6.472, 6.411, 19.94], [8.138, 10.427, 21.454], [0.621, 6.329, 16.197], [6.388, 5.214, 23.411], [9.488, 1.034, 19.726], [3.251, 4.084, 19.121], [5.021, 6.822, 17.878], [1.137, 10.429, 21.45], [6.586, 0.321, 16.418], [9.892, 8.025, 23.46], [4.474, 0.045, 19.305], [4.642, 9.173, 23.035], [1.137, 2.452, 21.643], [7.634, 7.17, 16.413], [8.017, 5.3, 17.118], [6.478, 4.025, 19.083], [9.992, 6.53, 19.876], [6.39, 6.587, 21.938], [4.639, 2.454, 21.645], [9.888, 6.588, 21.936], [6.389, 10.463, 23.413], [2.89, 10.466, 23.403], [0.991, 2.45, 18.697], [2.887, 2.776, 23.458], [0.984, 0.246, 17.16], [1.318, 4.174, 19.392], [7.273, 2.315, 16.987], [9.889, 2.775, 23.462], [10.396, 9.184, 19.372], [2.071, 6.956, 14.929], [7.142, 8.189, 14.541], [3.916, 5.462, 14.572], [2.779, 6.13, 14.128], [10.445, 2.092, 16.032], [0.754, 0.168, 14.855], [2.648, 3.685, 11.647], [5.818, 8.531, 14.571], [7.386, 0.537, 14.499], [5.572, 8.066, 18.031], [5.028, 6.203, 14.855], [5.378, 2.822, 13.444], [3.028, 9.278, 16.128], [9.248, 8.538, 13.351], [5.881, 3.118, 14.65], [5.143, 3.837, 12.527], [0.526, 0.868, 16.091], [9.184, 3.843, 19.229], [6.208, 5.751, 15.382]]}, "run_times": ["melt and quench of 2 cells with the learned potential PET-MAD, 64 runs (163 atoms): 2,264 to 5,945 s each on 4 vCPUs (AMD EPYC, Intel Xeon).", "r²SCAN relaxation, 128 runs (163 atoms): 100 to 1,123 s each on 16 vCPUs (AMD EPYC, Intel Xeon).", "HSE06 single point, 4 runs (163 atoms): 363 to 443 s each on 16 vCPUs (AMD EPYC)."]}